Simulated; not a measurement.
{"formula": "Na2CaHfH8", "space_group": "I-4", "property": "effective masses", "method": {"name": "r²SCAN without spin–orbit coupling or phonons, as the bare bands' conductivity masses, averaged over each edge's carriers at 300 K", "program": "The DFT code and BoltzTraP2 26.3.1", "known_error": "We have no test on bands as narrow as its holes', whose masses depend strongly on the functional, and whose real carriers often hop as small polarons, while in our tests the electrons' masses of 12 semiconductors were 8% off HSE06's."}, "notes": ["A carrier's mass is the harmonic mean over directions.", "The distance to the next band is the least at one k-point, among the states within 0.1 eV of the edge.", "Coordinates of k are in the reciprocal axes of the conventional cell.", "The remaining notes are on the crystal's structure and ground state.", "The gap in r²SCAN is typically 20 to 30% too narrow, by our tests."], "structure": {"cell": {"a": 5.398, "c": 9.723}, "sites": [["Na", "2a", 0, 0, 0], ["Na", "2c", 0, 0.5, 0.25], ["Ca", "2b", 0, 0, 0.5], ["Hf", "2d", 0, 0.5, 0.75], ["H", "8g", 0.1415, 0.3398, 0.9127], ["H", "8g", 0.1906, 0.2145, 0.6807]], "relaxed_in": "r²SCAN", "starting_structure": "a calculated one, made by putting other elements into a structure from the Materials Project or the Crystallography Open Database and relaxing it with the learned potential PET-OMat"}, "values": {"electron_mass_mₑ": 0.92, "electron_masses_by_direction_mₑ": {"in the ab plane": 0.71, "along c": 2.2}, "electron_density_of_states_mass_mₑ": 1.0, "effective_density_of_conduction_states_at_300_K_per_cm3": 2.6e+19, "conduction_bottom_at": "zone-boundary point k = (0, 0, 1)", "distance_to_the_next_conduction_band_eV": 1.63, "hole_mass_mₑ": 3.5, "hole_masses_by_direction_mₑ": {"in the ab plane": 2.9, "along c": 6.3}, "hole_density_of_states_mass_mₑ": 7.5, "effective_density_of_valence_states_at_300_K_per_cm3": 5.1e+20, "valence_top_at": "near k = (0.33, 0.59, 0)", "distance_to_the_next_valence_band_eV": 0.31}, "ground_state": {"method": "r²SCAN", "program": "dft", "energy_above_hull_meV_per_atom": 69, "magnetic_order": "none"}, "run_times": {"this_property": ["r²SCAN single point with band energies, 3 runs (12 atoms, 75 k-points): from 5 s (bands at 1 k-point) to 14 s (bands at 106 k-points) on 4 vCPUs (AMD EPYC), summing to 30 s.", "r²SCAN single point with band energies, 3 runs (12 atoms, 75 k-points): from 8 s to 15 s (both of those: bands at 320 k-points) on 16 vCPUs, summing to 37 s.", "BoltzTraP2, band interpolation and Boltzmann transport (12 atoms, 3 bands, 422 irreducible k-points): 6 s on 4 vCPUs (Intel Xeon).", "Together these used 12 vCPU-minutes."]}}